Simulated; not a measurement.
{"material": "amorphous Al₇₂Zr₁₇Si₁₁ oxide", "family": "silicate glasses and oxynitrides", "design": {"base": "Al", "second": "Si", "second_percent": 11, "third": "Zr", "third_percent": 17, "fourth": null, "fourth_percent": 0, "nitrogen": 0}, "nominal_atomic_percent": {"Al": 27.27, "O": 62.12, "Si": 4.17, "Zr": 6.44}, "method": "One cell of this glass, which learned potentials quenched from the melt and DFT then relaxed. One cell's values scatter about the glass's. Springs kept the hot anions from pairing. So fast a quench leaves more disorder than a real glass has, and the composition may really crystallise or unmix. VASP then calculated the cells in r²SCAN+rVV10 at one k-point, without spin. A cell counts as relaxed if no force is over 0.15 eV/Å. A learned potential proposes how the ions follow a strain or a field, and directions in which it slides are pinned. That can leave one cell's modulus a fifth too high. The moduli are Voigt's averages, an upper bound. Neighbours are counted within 1.32 times the cation's usual distance to its three nearest anions, and their means are over the cations. The mean bond length averages each kind of bond's median. The formation energy is from the elements' crystals and molecules, whose runs had their own cutoff and k-meshes, with no correction. The electrons' responses are plain r²SCAN's. The spectrum is of independent electrons on a finer mesh, with the empty bands raised by HSE06's shift. Tauc's line is fitted where α is 30,000 to 200,000 per cm, and no gap is given where it ends well below the cells' lowest transitions. The index is at 633 nm, from ε∞ in a finite field, with that spectrum's dispersion.", "check_against_measurements": {"summary": "Against measurements on dense films and bulk glasses of oxides and oxynitrides, this method's mean error, and its root-mean-square error in a change, were: density 1% low and 5% (45 cases); Young's modulus 18% low and 21% (29 cases); index 1% high and 3% (34 cases); dielectric constant κ 3% low and 37% (76 cases); Tauc gap 13% low and 23% (31 cases, and 1 with no value). Over amorphous materials of all sorts, they were 1% high and 2% for 50 bond lengths, and 1% high and 13% for 53 coordination numbers. No formation energy or thermal conductivity was compared.", "properties": {"density": {"bar": "met", "least_change_taken_as_resolved": "12%"}, "Young's modulus": {"bar": "missed, with an error in a change of 21% (23% among films), against a bar of 11% and 64% for predicting no change", "least_change_taken_as_resolved": "26%"}, "refractive index": {"bar": "missed, with an error in a change of 4.1% among films, against a bar of 3.5% and 19% for predicting no change", "least_change_taken_as_resolved": "7%"}, "dielectric constant κ": {"bar": "missed, with an error in a change of 37% (45% among films), against a bar of 15% and 90% for predicting no change", "least_change_taken_as_resolved": "45%"}, "Tauc gap": {"bar": "missed, with an error in a change of 23%, against a bar of 9% and 39% for predicting no change", "least_change_taken_as_resolved": "26%"}, "mean bond length": {"bar": "missed, with an error in a change of 2.7% among films, against a bar of 2% and 22% for predicting no change", "least_change_taken_as_resolved": "4%"}, "mean coordination number": {"bar": "missed, with an error in a change of 13% (15% among films), against a bar of 10% and 69% for predicting no change", "least_change_taken_as_resolved": "17%"}}}, "atoms_in_the_cell": {"Al": 26, "O": 61, "Si": 5, "Zr": 6}, "density_g_per_cm3": 3.478, "youngs_modulus_gpa": 121.707, "mean_coordination": 4.703, "mean_bond_length_angstrom": 1.858, "formation_energy_ev_per_atom": -3.239, "static_dielectric_constant": 9.919, "refractive_index": 1.742, "tauc_gap_ev": 5.585, "bulk_modulus_gpa": 98.895, "shear_modulus_gpa": 46.995, "electronic_dielectric_constant": 2.979, "hse06_gap_between_levels_at_gamma_ev": 5.346, "failures": [], "structure_from_the_learned_potential": {"cubic_cell_side_angstrom": 10.422, "positions_angstrom": {"Al": [[2.13, 3.161, 8.633], [1.872, 0.171, 8.945], [9.295, 2.524, 1.135], [8.454, 5.308, 1.596], [3.314, 4.974, 10.244], [8.331, 10.19, 0.1], [9.89, 5.016, 4.331], [0.055, 10.137, 4.917], [4.746, 1.135, 6.769], [9.431, 1.43, 8.502], [2.097, 2.239, 1.179], [0.24, 2.316, 3.826], [1.458, 4.727, 2.46], [5.283, 2.606, 9.622], [9.881, 3.814, 7.374], [0.444, 6.037, 8.93], [4.198, 1.445, 3.563], [6.741, 5.979, 4.669], [2.218, 1.47, 6.156], [5.623, 3.87, 1.925], [1.912, 4.391, 5.664], [9.613, 9.012, 8.184], [8.296, 8.203, 3.071], [7.886, 4.672, 9.428], [6.896, 3.526, 7.175], [5.687, 6.602, 0.142]], "O": [[4.905, 5.091, 0.794], [0.242, 7.434, 7.857], [8.058, 1.959, 2.282], [4.349, 9.384, 9.887], [0.328, 6.523, 0.168], [0.202, 4.802, 6.105], [5.824, 7.912, 1.303], [0.457, 2.468, 1.953], [3.182, 8.671, 1.561], [9.435, 8.73, 4.241], [6.775, 3.296, 8.997], [2.997, 1.378, 2.352], [9.156, 1.313, 10.323], [10.131, 5.094, 2.54], [8.776, 7.127, 1.788], [0.725, 6.682, 4.483], [5.396, 2.44, 0.899], [9.428, 5.06, 8.519], [8.175, 7.766, 7.354], [3.79, 7.757, 4.337], [5.036, 10.235, 3.403], [6.002, 2.286, 6.258], [2.37, 3.133, 6.795], [9.239, 3.303, 4.328], [1.65, 9.488, 4.525], [8.119, 9.745, 2.067], [2.854, 0.595, 7.515], [9.27, 8.708, 10.113], [6.99, 5.332, 7.88], [3.849, 3.575, 9.188], [9.964, 9.4, 6.435], [8.858, 4.01, 0.424], [0.47, 8.573, 1.842], [5.215, 1.182, 8.525], [3.226, 5.443, 5.473], [7.217, 4.509, 2.655], [6.792, 7.848, 3.868], [8.127, 10.277, 8.526], [7.321, 5.874, 0.155], [5.237, 5.618, 3.747], [5.296, 2.829, 3.415], [0.709, 1.418, 5.35], [2.352, 4.038, 1.101], [0.187, 0.098, 8.499], [8.558, 2.662, 7.289], [0.376, 2.689, 8.343], [6.022, 7.578, 8.818], [6.982, 4.403, 5.548], [3.719, 1.302, 5.25], [8.57, 6.191, 4.712], [6.591, 10.32, 0.13], [1.891, 8.958, 9.616], [1.434, 3.762, 4.026], [2.667, 6.005, 2.898], [1.836, 4.943, 9.003], [6.026, 7.013, 6.096], [2.126, 1.669, 9.931], [7.421, 0.707, 4.393], [3.649, 6.815, 10.067], [5.427, 9.852, 6.628], [9.906, 0.671, 3.48]], "Si": [[8.342, 0.588, 3.088], [3.143, 8.341, 10.363], [3.779, 6.096, 4.131], [9.994, 7.751, 0.818], [6.817, 6.894, 7.535]], "Zr": [[7.138, 2.831, 4.326], [5.405, 8.832, 4.873], [1.784, 8.082, 3.26], [9.849, 7.435, 5.879], [6.074, 9.763, 8.647], [5.135, 9.656, 1.413]]}}, "structure_relaxed_by_dft": {"cubic_cell_side_angstrom": 10.413, "positions_angstrom": {"Al": [[2.135, 3.151, 8.624], [1.861, 0.164, 8.943], [9.292, 2.524, 1.124], [8.452, 5.305, 1.589], [3.318, 4.963, 10.233], [8.313, 10.186, 0.092], [9.886, 5.031, 4.329], [0.042, 10.132, 4.907], [4.746, 1.141, 6.762], [9.42, 1.424, 8.485], [2.093, 2.229, 1.178], [0.243, 2.319, 3.821], [1.459, 4.724, 2.454], [5.281, 2.59, 9.612], [9.878, 3.806, 7.357], [0.452, 6.035, 8.916], [4.196, 1.442, 3.561], [6.733, 5.999, 4.688], [2.214, 1.456, 6.154], [5.635, 3.841, 1.907], [1.926, 4.377, 5.657], [9.59, 9.005, 8.177], [8.273, 8.201, 3.065], [7.892, 4.667, 9.418], [6.884, 3.53, 7.171], [5.693, 6.591, 0.159]], "O": [[4.911, 5.071, 0.795], [0.237, 7.436, 7.849], [8.052, 1.967, 2.271], [4.342, 9.372, 9.878], [0.325, 6.523, 0.163], [0.217, 4.786, 6.093], [5.826, 7.902, 1.321], [0.457, 2.464, 1.949], [3.185, 8.656, 1.567], [9.417, 8.727, 4.231], [6.771, 3.292, 8.999], [2.991, 1.363, 2.351], [9.141, 1.315, 10.306], [10.125, 5.088, 2.535], [8.774, 7.122, 1.794], [0.706, 6.666, 4.467], [5.396, 2.405, 0.898], [9.43, 5.054, 8.503], [8.169, 7.761, 7.367], [3.781, 7.76, 4.331], [5.044, 10.24, 3.404], [5.991, 2.297, 6.247], [2.387, 3.12, 6.787], [9.242, 3.314, 4.326], [1.639, 9.464, 4.544], [8.101, 9.741, 2.063], [2.842, 0.583, 7.515], [9.249, 8.703, 10.108], [6.987, 5.325, 7.879], [3.851, 3.563, 9.184], [9.925, 9.406, 6.426], [8.873, 4.015, 0.412], [0.47, 8.584, 1.839], [5.203, 1.177, 8.515], [3.225, 5.446, 5.466], [7.216, 4.484, 2.633], [6.782, 7.848, 3.88], [8.113, 10.268, 8.517], [7.329, 5.872, 0.153], [5.247, 5.631, 3.749], [5.284, 2.836, 3.414], [0.706, 1.414, 5.342], [2.356, 4.029, 1.102], [0.179, 0.088, 8.497], [8.547, 2.661, 7.285], [0.384, 2.676, 8.319], [6.012, 7.564, 8.832], [6.972, 4.414, 5.546], [3.715, 1.292, 5.247], [8.558, 6.191, 4.72], [6.575, 10.309, 0.121], [1.879, 8.948, 9.623], [1.455, 3.75, 4.015], [2.664, 6.007, 2.89], [1.837, 4.935, 8.996], [6.014, 7.023, 6.109], [2.123, 1.663, 9.923], [7.418, 0.721, 4.394], [3.642, 6.799, 10.075], [5.428, 9.857, 6.621], [9.899, 0.676, 3.469]], "Si": [[8.333, 0.594, 3.081], [3.139, 8.328, 10.356], [3.782, 6.1, 4.123], [9.985, 7.753, 0.819], [6.809, 6.89, 7.545]], "Zr": [[7.137, 2.844, 4.322], [5.393, 8.833, 4.881], [1.79, 8.08, 3.251], [9.846, 7.443, 5.872], [6.061, 9.746, 8.637], [5.13, 9.65, 1.421]]}}, "run_times": ["melt and quench on the learned potential PET-MAD-S 1.6 (with VASP's single points, to correct its pressure), 6 runs (98 to 103 atoms): 2,510 to 5,748 s each on 4 vCPUs (AMD EPYC, Intel Xeon).", "r²SCAN+rVV10 relaxation in VASP, 6 runs (98 to 103 atoms): 232 to 662 s each on 16 vCPUs (AMD EPYC).", "r²SCAN response to a field in VASP, 4 runs (98 to 103 atoms): 640 to 1,615 s each on 16 vCPUs (AMD EPYC).", "r²SCAN+rVV10 force constants in VASP, 4 runs (98 to 103 atoms): 448 to 637 s each on 16 vCPUs (AMD EPYC, Intel Xeon).", "r²SCAN+rVV10 elastic constants in VASP, 6 runs (98 to 103 atoms): 669 to 1,444 s each on 16 vCPUs (AMD EPYC, Intel Xeon).", "HSE06 levels in VASP, 4 runs (98 to 103 atoms): 153 to 345 s each on 16 vCPUs (AMD EPYC).", "r²SCAN optical spectrum in VASP, 4 runs (98 to 103 atoms): 272 to 892 s each on 16 vCPUs (AMD EPYC, Intel Xeon)."]}